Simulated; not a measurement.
{"material": "amorphous Ti₀.₉Si₀.₁O₂ on GaN", "family": "amorphous insulators on GaN and silicon carbide", "design": {"channel": "GaN", "host": "Ti", "guest": "Si", "share": 0.1, "nitrogen": 0}, "what": "band alignment of amorphous Ti₀.₉Si₀.₁O₂ on GaN(0001)", "method": "The line-up is the mean of 10 stacks in r²SCAN, and the insulator's edges are the median of 6 vibrating cells in dielectric-dependent PBE0. All were quenched with the learned potential PET-MAD. The channel's edges are HSE06's, with spin–orbit coupling. The code is our DFT code, but for the channel's lattice and spin–orbit shift and the permittivity, which are VASP's. The interfaces are abrupt, with no interlayer. A stack has a gap if r²SCAN gives it over 0.3 eV at its one k-point. The others are averaged in, and the barriers are unsound if they are the majority. VASP is version 6.6.1, in our patched build r9 for the channel, and our patched build r10 for the permittivity. Stacks and cells of the glass are tested by their structures, with limits of our own, and those that fail are left out of the means. A stack fails if no chain of bonds leads through its insulator, if it holds a molecule of N₂, or if it partly crystallised. A cell of the glass fails for either of the last two reasons, and also counts as partly crystallised if neighbouring cations' bond-order vectors q₆ overlap by over 0.5 on average. One with a bond between two anions is also run in r²SCAN on 2×2×2 k-points, and fails unless it has a gap of at least 0.5 eV there. Any that fail several tests are counted under only one. The method's own check against measurements was made without these tests. In 5 of the 6 cells of the glass that count, the conduction edge passes over a different number of empty levels in the snapshot than at rest, so its shift with the vibrations is partly a change of level. PET-MAD gives forces in two ways, as the gradient of its energy and by a quicker direct prediction, which needn't agree with it. The glass alone was quenched with the gradient. The stacks, and the glasses in the method's own check against measurements, were quenched with the direct forces. On average, the middles of the stacks' films are 99% as dense as the glass. The optical permittivity is from r²SCAN in VASP.", "check_against_measurements": {"summary": "Barriers for holes were compared with 18 photoemission values from three groups, mostly of simple oxides on GaN. A change of insulator within one group's values was 0.63 eV off, against 1.03 eV for predicting no change, but among the metal oxides alone it was hardly better than predicting no change. Barriers for electrons failed the same check (1.6 eV off, no better than no change), and oxynitrides, the interface's own dipole and the other properties are unchecked.", "properties": {"barrier for holes": {"bar": "missed, with an error in a change of 0.63 eV, where 0.5 was allowed and predicting no change gives 1.03", "least_change_taken_as_resolved": "0.65 eV"}}, "failed": {"barrier for electrons": "an error in a change of 1.63 eV, against a bar of 0.50 and 1.60 for predicting no change"}}, "known_limit": "Against 12 measured cases on GaN and SiC, ten of this method's conduction edges were within about 0.8 eV, as often high as low. MgO's was about 3 eV too low, and that of an oxide of Al and Ti 1.5 eV too high. So a change in the barrier for electrons between insulators was no better than predicting none.", "caveats": ["By our own rule, a cell is partly crystallised if its cations' strongest Bragg peak is over half a perfect crystal's. Glassy ones have 0.15 to 0.4 of it, and some lie between.", "The hybrid's gaps of these glasses can miss those of real films by about 2 eV either way. Silica's is 9.9 eV against a measured 8.9 (Afanas'ev and Stesmans, 2000), and MgO's barriers on GaN are 2.3 eV for holes and 0.1 for electrons, against a measured 1.2 and 2.8 (Supardan and colleagues, 2019)."], "against_photoemission": "This very pair wasn't compared. In the check's TiO₂ on GaN, the insulator's conduction edge over the channel's valence edge is 0.53 eV above one group's measured value, and the barrier for holes is 0.34 eV above one group's measured value. This design may miss by another amount.", "percent_of_stacks_with_a_gap": 100.0, "channel_gap_ev": 3.154, "values": {"electron_barrier_ev": 0.835, "hole_barrier_ev": 1.289, "insulator_gap_ev": 5.278, "density_g_cm3": 2.977, "optical_permittivity": 4.015}, "standard_errors_of_sampling": {"electron_barrier_ev": 0.095, "hole_barrier_ev": 0.109, "insulator_gap_ev": 0.109, "density_g_cm3": 0.035, "optical_permittivity": 0.064}, "tests_of_the_structures": {"stacks": {"calculated": 10, "passed": 10}, "cells_of_the_glass": {"calculated": 6, "passed": 6}}, "definitions": "The barrier for holes is the channel's valence edge less the insulator's, and that for electrons is the insulator's conduction edge less the channel's. By our own rule, the glass's valence edge passes over one filled level for every 20 anions, which in oxides usually puts it 0.2 to 0.7 eV under the highest, and with nitrogen can put it further. Its conduction edge passes over up to as many empty levels that are spread over fewer than ten atoms.", "run_times": ["r²SCAN and HSE06 on the channel's crystal in our DFT code (4 atoms): 11 s on 16 vCPUs (Intel Xeon).", "melt and quench of the insulator on the channel with PET-MAD, 10 runs (288 atoms): 1,422 to 3,079 s each on 16 vCPUs (AMD EPYC, Intel Xeon).", "r²SCAN relaxation of the stack in our DFT code, 10 runs (378 atoms): 471 to 1,401 s each on 16 vCPUs (AMD EPYC, Intel Xeon).", "melt, quench and vibrations of the glass with PET-MAD, on its energy's gradient, 6 runs (108 atoms): 4,303 to 5,772 s each on 4 vCPUs (AMD EPYC).", "r²SCAN relaxation of the glass in our DFT code, 6 runs (108 atoms): 199 to 371 s each on 16 vCPUs (AMD EPYC, Intel Xeon).", "levels of the glass in our DFT code, once with HSE06 and twice with dielectric-dependent PBE0, 6 runs (108 atoms): 349 to 1,099 s each on 16 vCPUs (AMD EPYC, Intel Xeon)."]}